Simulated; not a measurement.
{"formula": "EuHgGeSe4", "space_group": "Ama2", "property": "band gap", "method": {"name": "HSE06, without phonons or spin–orbit coupling", "program": "our DFT code", "known_error": "In our tests on three rock-salt chalcogenides of divalent europium, HSE06's gap was 1 to 1.5 eV narrower than the measured one, and we have no test on its other compounds."}, "notes": ["Whether the gap is direct is judged in the zone of the magnetic cell, which is twice as large as the crystal's primitive cell and folds its bands.", "With divalent europium this gap depends on the code: VASP's is usually about 0.3 eV narrower than our DFT code's.", "HSE06 with spin–orbit coupling isn't set up here for magnets.", "Spin–orbit coupling, which is left out, may change this gap.", "The remaining notes are on the crystal's structure and ground state.", "r²SCAN can make the volume of a compound of divalent Eu 5% too small.", "r²SCAN puts europium's filled 4f states too high, so the real gap may be much wider than r²SCAN's.", "The ground state's band edges weren't searched for again with spin–orbit coupling, so its gap with that may be too wide. The ground state's two gaps alone don't show whether spin–orbit coupling has inverted the bands.", "r²SCAN+rVV10 can choose the wrong magnetic order, or give one to a crystal that really has none."], "structure": {"cell": {"a": 10.648, "b": 10.546, "c": 6.698}, "sites": [["Eu", "4a", 0, 0, 0], ["Hg", "4b", 0.25, 0.1722, 0.4454], ["Ge", "4b", 0.25, 0.2838, 0.985], ["Se", "4b", 0.25, 0.0869, 0.8052], ["Se", "4b", 0.25, 0.4382, 0.7346], ["Se", "8c", 0.0712, 0.2724, 0.1973]], "relaxed_in": "r²SCAN+rVV10", "starting_structure": "a calculated one from the Open Quantum Materials Database"}, "values": {"band_gap_eV": 1.52, "gap_type": "direct", "least_direct_gap_eV": 1.52, "band_gap_with_spin_orbit_eV": null}, "measured": ["Measured: band gap 1.97 eV (UV-vis-NIR diffuse reflectance).", "Measured: band gap 1.97 eV (orthorhombic)."], "ground_state": {"method": "r²SCAN+rVV10", "program": "our DFT code", "energy_above_hull_meV_per_atom": 0, "band_gap_eV": 0.18, "band_gap_with_spin_orbit_eV": 0.05, "magnetic_order": "antiferromagnetic"}, "run_times": {"this_property": ["Our DFT code, HSE06 single point with band energies (28 atoms, 12 k-points, bands at 9 k-points, spin-polarised): 3.8 min on 32 vCPUs (AMD EPYC)."]}}